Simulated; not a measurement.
{"formula": "ZnSnP14", "space_group": "Pnma", "property": "point defect", "of": {"defect": "Si on P's site", "site": ["P", "8d", 0.0239, 0.5776, 0.8521]}, "method": {"name": "r²SCAN supercell at one k-point, searched from several starting structures in PBEsol, corrected for its size, and set against HSE06's band edges", "program": "VASP 6.6.1, with our DFT code for the band edges and the permittivity, and pydefect 0.10.1 for the correction", "known_error": "Twenty-four acceptors' levels were 0.26 eV from measured ones on average, and mostly too deep; formation energies were 0.5 eV off for Schottky and Frenkel pairs, nearly all in halides, and a like calculation of neutral oxygen vacancies was 0.8 eV off."}, "notes": ["Charges from +1 to −1 were calculated, in a supercell of 64 atoms whose images lie 9.8 Å apart. There, at one mean-value k-point, away from Γ, VASP relaxed ten defect structures with PBEsol, and then, with r²SCAN, the best at each charge that the defect held. A relaxation stops, often at its first step in the second functional, once it is predicted to gain under 4 meV more in the first or 8 meV in the second, and that gain is counted. One that runs out of steps may have up to 50 meV left. The size correction (after Kumagai and Oba) uses a static permittivity of 9 to 29 by axis. Of three sites it is on the one that is lowest at a charge of −1, by 0.11 and 0.29 eV in PBEsol. Its other charges were started only there, and on another site its levels may differ. Of the nine sites that P has, only three were calculated.", "Only the nearest neighbours are listed, so longer bonds may be left out.", "The remaining notes are on the crystal's structure and ground state.", "The gap in r²SCAN is typically 20 to 30% too narrow, by our tests."], "values": {"host_band_gap_eV": 1.89, "stable_charges": [1, 0, -1], "transition_levels": [{"charges": "+1/0", "above_valence_band_eV": 0.3, "below_conduction_band_eV": 1.58}, {"charges": "0/-1", "above_valence_band_eV": 0.59, "below_conduction_band_eV": 1.29}], "formation_energy_with_fermi_level_at_valence_band_top_eV": {"+1": 1.11, "0": 1.42, "-1": 2.01}, "formation_energy_with_fermi_level_in_mid_gap_eV": 1.07, "growth_for_these_energies": {"favours_the_defect": "most", "chemical_potentials_from_elements_at_0_K_eV": {"Si": -0.45, "P": -0.01}, "in_equilibrium_with": ["solid SiP₂ from the Materials Project", "solid SnP from our own calculations", "solid ZnSiP₂ from the Materials Project"]}, "unpaired_electrons": {"+1": 0, "0": 1, "-1": 0}, "capture_of_a_carrier": {"charge_before": 0, "captures": "electron", "zero_phonon_line_eV": 1.29, "relaxation_energy_eV": 0.47, "mean_phonon_energy_meV": 25, "huang_rhys_factor": 18.8, "classical_barrier_to_nonradiative_capture_eV": 0.35, "emission_peak_if_radiative_eV": 0.82, "emission_width_at_300_K_eV": 0.38}}, "structure": {"cell": {"a": 12.928, "b": 9.809, "c": 10.717}, "sites": [["Zn", "4c", 0.1728, 0.25, -0.0061], ["Sn", "4c", 0.3252, 0.25, 0.5936], ["P", "4c", 0.0262, 0.25, 0.8453], ["P", "4c", 0.0951, 0.25, 0.3946], ["P", "4c", 0.3168, 0.25, 0.8468], ["P", "4c", 0.4516, 0.25, 0.2228], ["P", "8d", 0.0239, 0.5776, 0.8521], ["P", "8d", 0.0573, 0.0825, 0.7135], ["P", "8d", 0.0874, 0.5773, 0.4101], ["P", "8d", 0.1434, 0.0523, 0.1242], ["P", "8d", 0.1869, 0.0785, 0.3204]], "relaxed_in": "r²SCAN", "starting_structure": "a calculated one from the Materials Project"}, "ground_state": {"method": "r²SCAN", "program": "our DFT code", "energy_above_hull_meV_per_atom": 0, "magnetic_order": "none"}, "notes_on_the_results": {"notes": ["Aligned by the mean electrostatic potential, HSE06's valence-band top lies 0.26 eV below r²SCAN's, and its conduction-band bottom 0.18 eV above r²SCAN's, whose gap is 1.45 eV with the supercell's settings. These values leave out spin–orbit coupling, which hardly changes the ground state's gap. Unless it is said below, a deep level stays put while those edges move, so its depth changes by that edge's shift.", "At a charge of −1, it has 3 P at 2.27 Å, where P had 3 P at 2.20 Å. At a charge of 0, with one unpaired electron and 44% of the atoms' spin on one Si, it has 3 P at 2.26 Å, where P had 3 P at 2.20 Å. At a charge of +1, it has 4 P at 2.18 to 2.61 Å, where P had 3 P at 2.20 Å, and lies 0.6 Å off the site.", "At a charge of 0 the defect can capture an electron from the conduction-band bottom, which frees 1.29 eV. The atoms then move, by 6.7 amu^½ Å in mass-weighted distance, and give 0.47 eV to phonons, so the emission peaks at 0.82 eV. Of that relaxation, 0.10 eV is the correction for the cell's size, mostly for the ions' polarisation beyond it. The motion and its forces are only those within the cell. By the forces that set off that motion, the phonons' mean energy is 25 meV, and so the Huang–Rhys factor is 19. That makes the band 0.26 eV wide at half its height in the cold, and 0.38 eV at 300 K. The two states' parabolas cross 0.35 eV up, which is the classical barrier to capture without light. Any error in HSE06's gap passes into these energies. Stiff modes rule the phonons' mean energy, so the Huang–Rhys factor is a lower bound. In our tests in GaN, this method's emission peaks were 0.15 to 0.9 eV too low."]}, "run_times": {"this_property": ["Our DFT code, r²SCAN single point (64 atoms, 8 k-points): 13 s on 16 vCPUs (AMD EPYC).", "Our DFT code, HSE06 single point with band energies (64 atoms, 4 k-points, bands at 1 k-point): 4.7 min on 32 vCPUs (AMD EPYC).", "Our DFT code, r²SCAN single point with band energies (64 atoms, 3×3×3 k-mesh, bands at 4 k-points): 23 s on 16 vCPUs (AMD EPYC).", "Our DFT code, r²SCAN DFPT Γ-point phonons, permittivity and Born charges with their ground state (64 atoms, 24 k-points, further k-points of its own for the field's response): 15 min on 16 vCPUs (AMD EPYC).", "Our DFT code, r²SCAN DFPT Γ-point phonons with their ground state (64 atoms, 72 k-points): 50 min on 16 vCPUs (AMD EPYC).", "pydefect, finite-size charge corrections, 11 runs: 2 to 3 s each on 4 vCPUs (AMD EPYC), summing to 29 s.", "Its runs, timed or not, include those on the perfect crystal, and any on an element, but not those behind its hull of competing phases."]}}